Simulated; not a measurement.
{"material": "amorphous La₁O₁.₂₉N₀.₁₄ on AlGaAs₂", "family": "amorphous insulators on silicon, germanium and other cubic channels", "design": {"channel": "AlGaAs2", "host": "La", "guest": null, "share": 0.4, "nitrogen": 0.1}, "what": "one periodic stack of amorphous La₁O₁.₂₉N₀.₁₄ and AlGaAs₂(001), with two interfaces", "formula": "Al24Ga24La48As40N8O72", "method": "A stack is periodic, with two abrupt interfaces on AlGaAs₂(001), and has no native oxide, interlayer, hydrogen or fixed charge. Both of the channel's faces end in Al and Ga. The insulator has just enough extra anions to take the electrons of the faces' cut bonds. The channel is an unstrained, ordered cell of eight atoms, and not a random alloy. The insulator was melted and quenched between the faces by the learned potential PET-MAD, with every mass set to 25 u, under restraints that keep the channel whole, its back bonds free of anions, the anions apart and the film unpolarised. Then r²SCAN relaxed it for up to about eight steps at one k-point, with the channel's inner planes held, and lined up the two sides by the potentials at their atoms. The insulator's edges are medians over 6 cells of the glass alone, which PET-MAD quenched and r²SCAN relaxed. They are from PBE0 with 1/ε∞ of exact exchange, in one snapshot of PET-MAD's zero-point and 300 K vibrations. The channel's edges are HSE06's at r²SCAN's lattice, with the valence edge raised as spin–orbit coupling raises r²SCAN's. The code is our DFT code, but for the channel's lattice and spin–orbit shift and the glass's ε∞, which are VASP's.", "check_against_measurements": {"summary": "This method failed its check, against internal photoemission from one group on 12 channels and photoemission from seven groups on silicon. Between channels, a change in the insulator's conduction edge over the channel's valence edge was 0.68 eV off (root mean square), where 0.5 was allowed and predicting no change gives 0.70. A change of insulator was 0.69 eV off for electrons, against 0.64, and 0.87 for holes, against 0.92. Without silica, both were about twice as far off as predicting no change. Against internal photoemission, the conduction edges of insulators other than silica lay 0.5 eV too low on silicon, on average, and 0.5 eV too high on germanium. Barriers for holes were 0.7 eV too high on average, and Al₂O₃'s and HfO₂'s on silicon 0.9 to 2.3 eV too high. Nine of the alloy channels weren't compared, SiGe among them. The channel's gap, which the barrier for electrons subtracts, is unchecked, as are the density, the permittivity and the bonds.", "properties": {}}, "caveats": ["The potential feels no long-range field, and it sets where the ions near the interface end up, and so the interface's dipole. Melting eight pairs again in r²SCAN moved their mean barriers by up to 0.7 eV, and the standard errors leave that out.", "A stack has a gap if r²SCAN gives it over 0.3 eV at its one k-point. The others are averaged in, and the mean is unsound if they are the majority.", "By our own rule, a cell is partly crystallised if its cations' strongest Bragg peak is over half a perfect crystal's. Glassy ones have 0.15 to 0.4 of it, and some lie between.", "The hybrid's gaps of these glasses can miss those of real films by about 2 eV either way. Silica's is 9.9 eV against a measured 8.9 (Afanas'ev and Stesmans, 2000)."], "this_stack": {"electron_barrier_ev": 0.85, "hole_barrier_ev": 1.333, "r2scan_gap_at_one_k_point_ev": 2.112}, "mean_of_all_stacks": {"electron_barrier_ev": 1.019, "hole_barrier_ev": 1.164, "percent_with_a_gap": 100.0}, "partly_crystallised": false, "strongest_bragg_peak_of_the_cations": 0.215, "mean_atom_of_the_channel_faces": {"bonds_to_insulator_anions": 1.938, "bonds_to_insulator_cations": 0.0, "bonds_along_the_face": 0.0, "share_with_under_four_bonds": 0.062}, "largest_force_left_ev_angstrom": 0.168, "quench_ps": 13.8, "structure_from_learned_potential": {"lattice_angstrom": [[11.347, 0.0, 0.0], [0.0, 11.347, 0.0], [0.0, 0.0, 34.215]], "sites_fractional": [["Al", 0.0339, 0.0071, 0.4276], ["Ga", 0.2101, 0.2027, 0.4021], ["Al", 0.9943, 0.4501, 0.4191], ["Ga", 0.255, 0.7719, 0.4139], ["Al", 0.4738, 0.9826, 0.4158], ["Ga", 0.7707, 0.2584, 0.4119], ["Al", 0.5184, 0.5173, 0.4174], ["Ga", 0.7257, 0.7235, 0.4131], ["As", 0.1237, 0.3688, 0.3702], ["As", 0.3816, 0.1237, 0.3715], ["As", 0.1156, 0.8783, 0.3746], ["As", 0.3717, 0.6232, 0.3761], ["As", 0.6251, 0.3746, 0.3748], ["As", 0.8836, 0.1095, 0.3778], ["As", 0.6232, 0.8764, 0.3752], ["As", 0.8835, 0.6149, 0.3783], ["Al", 0.9928, 0.2416, 0.3317], ["Ga", 0.2466, 0.9959, 0.3313], ["Al", 0.9966, 0.747, 0.3333], ["Ga", 0.2522, 0.502, 0.3318], ["Al", 0.5037, 0.2539, 0.3312], ["Ga", 0.7517, 0.9999, 0.3332], ["Al", 0.4974, 0.749, 0.333], ["Ga", 0.7519, 0.5003, 0.3329], ["As", 0.1246, 0.125, 0.2902], ["As", 0.3754, 0.375, 0.2902], ["As", 0.1246, 0.625, 0.2902], ["As", 0.3754, 0.875, 0.2902], ["As", 0.6246, 0.125, 0.2902], ["As", 0.8754, 0.375, 0.2902], ["As", 0.6246, 0.625, 0.2902], ["As", 0.8754, 0.875, 0.2902], ["Al", 0.0, 0.0, 0.2487], ["Ga", 0.25, 0.25, 0.2487], ["Al", 0.0, 0.5, 0.2487], ["Ga", 0.25, 0.75, 0.2487], ["Al", 0.5, 0.0, 0.2487], ["Ga", 0.75, 0.25, 0.2487], ["Al", 0.5, 0.5, 0.2487], ["Ga", 0.75, 0.75, 0.2487], ["As", 0.1246, 0.375, 0.2073], ["As", 0.3754, 0.125, 0.2073], ["As", 0.1246, 0.875, 0.2073], ["As", 0.3754, 0.625, 0.2073], ["As", 0.6246, 0.375, 0.2073], ["As", 0.8754, 0.125, 0.2073], ["As", 0.6246, 0.875, 0.2073], ["As", 0.8754, 0.625, 0.2073], ["Al", 0.0, 0.25, 0.1658], ["Ga", 0.25, 0.0, 0.1658], ["Al", 0.0, 0.75, 0.1658], ["Ga", 0.25, 0.5, 0.1658], ["Al", 0.5, 0.25, 0.1658], ["Ga", 0.75, 0.0, 0.1658], ["Al", 0.5, 0.75, 0.1658], ["Ga", 0.75, 0.5, 0.1658], ["As", 0.1246, 0.125, 0.1244], ["As", 0.3754, 0.375, 0.1244], ["As", 0.1246, 0.625, 0.1244], ["As", 0.3754, 0.875, 0.1244], ["As", 0.6246, 0.125, 0.1244], ["As", 0.8754, 0.375, 0.1244], ["As", 0.6246, 0.625, 0.1244], ["As", 0.8754, 0.875, 0.1244], ["Al", 0.0025, 0.9973, 0.0833], ["Ga", 0.2536, 0.2492, 0.0834], ["Al", 0.9998, 0.5041, 0.0815], ["Ga", 0.2565, 0.7458, 0.0825], ["Al", 0.5012, 0.0006, 0.0829], ["Ga", 0.7501, 0.2515, 0.0835], ["Al", 0.4996, 0.5018, 0.0819], ["Ga", 0.7526, 0.7499, 0.0821], ["As", 0.138, 0.3818, 0.0434], ["As", 0.3876, 0.1345, 0.0401], ["As", 0.1346, 0.8753, 0.0404], ["As", 0.389, 0.6337, 0.0366], ["As", 0.6282, 0.3796, 0.0413], ["As", 0.8784, 0.1239, 0.0427], ["As", 0.6264, 0.8763, 0.041], ["As", 0.8815, 0.6382, 0.0381], ["Al", 0.985, 0.2814, 0.0069], ["Ga", 0.2889, 0.9814, 0.003], ["Al", 0.0417, 0.7283, 0.9957], ["Ga", 0.2393, 0.5236, 0.9993], ["Al", 0.543, 0.2316, 0.9977], ["Ga", 0.7296, 0.0217, 0.0017], ["Al", 0.4953, 0.7863, 0.9928], ["Ga", 0.7764, 0.4832, 0.0008], ["O", 0.707, 0.2078, 0.4596], ["O", 0.2101, 0.9879, 0.5355], ["O", 0.8448, 0.7913, 0.8825], ["O", 0.6628, 0.7026, 0.5803], ["O", 0.3549, 0.1732, 0.8961], ["O", 0.299, 0.4656, 0.9524], ["La", 0.3994, 0.5642, 0.7225], ["La", 0.1118, 0.3733, 0.7709], ["O", 0.0738, 0.5447, 0.8077], ["La", 0.0344, 0.446, 0.6749], ["La", 0.9866, 0.8408, 0.6482], ["O", 0.6167, 0.6207, 0.4352], ["La", 0.5823, 0.0192, 0.8121], ["O", 0.9737, 0.9404, 0.4692], ["O", 0.2751, 0.5325, 0.5511], ["O", 0.2051, 0.7393, 0.4644], ["La", 0.9621, 0.6729, 0.4771], ["O", 0.5939, 0.2319, 0.8209], ["O", 0.0114, 0.6213, 0.635], ["O", 0.7217, 0.5392, 0.9517], ["La", 0.0993, 0.087, 0.702], ["O", 0.4745, 0.8547, 0.8371], ["O", 0.1285, 0.6181, 0.9803], ["La", 0.304, 0.8372, 0.6824], ["O", 0.0399, 0.7008, 0.5388], ["O", 0.5996, 0.3016, 0.5321], ["N", 0.8858, 0.3787, 0.9849], ["O", 0.6306, 0.1245, 0.9776], ["O", 0.5814, 0.0487, 0.8846], ["La", 0.6307, 0.6815, 0.5057], ["O", 0.5041, 0.545, 0.7872], ["La", 0.8097, 0.2679, 0.8201], ["O", 0.5611, 0.7263, 0.9513], ["O", 0.423, 0.6979, 0.506], ["O", 0.2924, 0.6764, 0.856], ["La", 0.7382, 0.9877, 0.4769], ["La", 0.9248, 0.3698, 0.9208], ["La", 0.7162, 0.4005, 0.6788], ["O", 0.0511, 0.215, 0.9662], ["O", 0.0149, 0.2346, 0.8117], ["O", 0.1564, 0.2078, 0.5782], ["La", 0.1901, 0.5002, 0.8693], ["O", 0.79, 0.045, 0.8242], ["La", 0.5438, 0.5953, 0.6254], ["La", 0.7115, 0.9175, 0.5827], ["O", 0.4495, 0.4477, 0.4564], ["O", 0.7838, 0.4808, 0.8195], ["O", 0.4842, 0.3054, 0.9577], ["La", 0.4857, 0.0905, 0.7147], ["O", 0.8928, 0.2918, 0.6572], ["La", 0.8034, 0.3598, 0.5021], ["N", 0.1358, 0.1237, 0.4403], ["La", 0.3738, 0.8842, 0.4977], ["O", 0.1405, 0.2865, 0.706], ["La", 0.9062, 0.6317, 0.838], ["La", 0.5976, 0.2588, 0.5982], ["O", 0.3032, 0.7464, 0.7495], ["La", 0.4402, 0.3394, 0.7945], ["La", 0.7931, 0.0338, 0.8931], ["La", 0.5669, 0.2556, 0.8928], ["O", 0.2499, 0.3436, 0.8212], ["O", 0.3079, 0.2817, 0.5073], ["La", 0.399, 0.9754, 0.9075], ["O", 0.3967, 0.8904, 0.9762], ["La", 0.311, 0.3455, 0.573], ["N", 0.4137, 0.3521, 0.7283], ["La", 0.326, 0.3015, 0.6688], ["O", 0.009, 0.0242, 0.8974], ["La", 0.2812, 0.5562, 0.4846], ["La", 0.02, 0.0139, 0.9663], ["La", 0.6616, 0.8136, 0.7072], ["La", 0.1976, 0.6311, 0.6033], ["La", 0.4831, 0.6463, 0.846], ["O", 0.3738, 0.8751, 0.4298], ["N", 0.0585, 0.8289, 0.8122], ["O", 0.9938, 0.8036, 0.9544], ["N", 0.0326, 0.0482, 0.6376], ["La", 0.2417, 0.0414, 0.6042], ["O", 0.862, 0.461, 0.7247], ["O", 0.6536, 0.9932, 0.7442], ["O", 0.7727, 0.7824, 0.4621], ["O", 0.3997, 0.0512, 0.7786], ["La", 0.9486, 0.2001, 0.5976], ["O", 0.4937, 0.4747, 0.8847], ["La", 0.076, 0.8366, 0.8806], ["O", 0.2272, 0.0392, 0.9561], ["O", 0.1001, 0.8597, 0.7092], ["La", 0.2603, 0.2596, 0.9505], ["O", 0.9183, 0.0689, 0.732], ["O", 0.1661, 0.53, 0.7251], ["O", 0.8316, 0.9981, 0.5355], ["O", 0.1307, 0.3172, 0.8985], ["O", 0.6074, 0.8878, 0.5204], ["O", 0.7493, 0.118, 0.6086], ["O", 0.2386, 0.9613, 0.865], ["O", 0.8074, 0.7427, 0.7661], ["La", 0.1547, 0.1646, 0.8566], ["La", 0.0151, 0.8999, 0.5378], ["La", 0.7935, 0.0973, 0.6779], ["O", 0.0017, 0.5539, 0.8895], ["La", 0.5073, 0.5164, 0.9502], ["N", 0.6076, 0.5959, 0.6963], ["O", 0.7162, 0.4627, 0.6161], ["O", 0.8896, 0.8229, 0.588], ["O", 0.1976, 0.4282, 0.6313], ["O", 0.5095, 0.041, 0.4616], ["La", 0.2958, 0.8813, 0.8045], ["La", 0.8548, 0.6127, 0.5801], ["La", 0.4964, 0.2532, 0.4765], ["O", 0.8772, 0.365, 0.4355], ["O", 0.7824, 0.8943, 0.6626], ["O", 0.0712, 0.5084, 0.4584], ["O", 0.2996, 0.0725, 0.6789], ["O", 0.4078, 0.1747, 0.6045], ["N", 0.783, 0.244, 0.8864], ["N", 0.8179, 0.566, 0.5151], ["La", 0.098, 0.6985, 0.7549], ["O", 0.1937, 0.836, 0.6223], ["O", 0.4642, 0.4087, 0.6235], ["La", 0.7183, 0.5607, 0.7606], ["O", 0.8047, 0.9534, 0.9591], ["La", 0.7855, 0.7401, 0.9439], ["La", 0.1327, 0.1806, 0.5063], ["La", 0.8941, 0.9349, 0.7804], ["O", 0.6213, 0.2123, 0.6781], ["O", 0.9524, 0.263, 0.5311], ["O", 0.3571, 0.6542, 0.6558], ["O", 0.4971, 0.903, 0.6841]]}, "structure_after_r2scan": {"lattice_angstrom": [[11.347, 0.0, 0.0], [0.0, 11.347, 0.0], [0.0, 0.0, 34.215]], "sites_fractional": [["Al", 0.0266, 0.0123, 0.4255], ["Ga", 0.2098, 0.2047, 0.4005], ["Al", 0.9839, 0.4452, 0.4183], ["Ga", 0.2487, 0.7609, 0.411], ["Al", 0.4632, 0.9805, 0.4154], ["Ga", 0.7581, 0.2554, 0.4102], ["Al", 0.5107, 0.5185, 0.4175], ["Ga", 0.7251, 0.726, 0.4128], ["As", 0.1199, 0.3696, 0.3698], ["As", 0.38, 0.1237, 0.3701], ["As", 0.1106, 0.8766, 0.3742], ["As", 0.369, 0.6201, 0.3741], ["As", 0.6189, 0.3773, 0.374], ["As", 0.8789, 0.1119, 0.3765], ["As", 0.6201, 0.8781, 0.3755], ["As", 0.8796, 0.6136, 0.3778], ["Al", 0.9917, 0.2412, 0.3313], ["Ga", 0.2439, 0.9938, 0.3315], ["Al", 0.9942, 0.7448, 0.3332], ["Ga", 0.2496, 0.4993, 0.3311], ["Al", 0.5024, 0.2533, 0.3307], ["Ga", 0.7493, 0.9979, 0.3329], ["Al", 0.4966, 0.749, 0.3332], ["Ga", 0.7497, 0.4991, 0.3329], ["As", 0.1246, 0.125, 0.2902], ["As", 0.3754, 0.375, 0.2902], ["As", 0.1246, 0.625, 0.2902], ["As", 0.3754, 0.875, 0.2902], ["As", 0.6246, 0.125, 0.2902], ["As", 0.8754, 0.375, 0.2902], ["As", 0.6246, 0.625, 0.2902], ["As", 0.8754, 0.875, 0.2902], ["Al", 0.0, 0.0, 0.2487], ["Ga", 0.25, 0.25, 0.2487], ["Al", 0.0, 0.5, 0.2487], ["Ga", 0.25, 0.75, 0.2487], ["Al", 0.5, 0.0, 0.2487], ["Ga", 0.75, 0.25, 0.2487], ["Al", 0.5, 0.5, 0.2487], ["Ga", 0.75, 0.75, 0.2487], ["As", 0.1246, 0.375, 0.2073], ["As", 0.3754, 0.125, 0.2073], ["As", 0.1246, 0.875, 0.2073], ["As", 0.3754, 0.625, 0.2073], ["As", 0.6246, 0.375, 0.2073], ["As", 0.8754, 0.125, 0.2073], ["As", 0.6246, 0.875, 0.2073], ["As", 0.8754, 0.625, 0.2073], ["Al", 0.0, 0.25, 0.1658], ["Ga", 0.25, 0.0, 0.1658], ["Al", 0.0, 0.75, 0.1658], ["Ga", 0.25, 0.5, 0.1658], ["Al", 0.5, 0.25, 0.1658], ["Ga", 0.75, 0.0, 0.1658], ["Al", 0.5, 0.75, 0.1658], ["Ga", 0.75, 0.5, 0.1658], ["As", 0.1246, 0.125, 0.1244], ["As", 0.3754, 0.375, 0.1244], ["As", 0.1246, 0.625, 0.1244], ["As", 0.3754, 0.875, 0.1244], ["As", 0.6246, 0.125, 0.1244], ["As", 0.8754, 0.375, 0.1244], ["As", 0.6246, 0.625, 0.1244], ["As", 0.8754, 0.875, 0.1244], ["Al", 0.0019, 0.9975, 0.0832], ["Ga", 0.253, 0.2492, 0.0835], ["Al", 0.999, 0.5036, 0.0816], ["Ga", 0.2551, 0.7467, 0.0826], ["Al", 0.5003, 0.0005, 0.0825], ["Ga", 0.7486, 0.252, 0.0833], ["Al", 0.4994, 0.5014, 0.0818], ["Ga", 0.7515, 0.7501, 0.0822], ["As", 0.134, 0.3791, 0.0436], ["As", 0.3838, 0.1328, 0.0401], ["As", 0.1305, 0.874, 0.0405], ["As", 0.3861, 0.6328, 0.0377], ["As", 0.6244, 0.3771, 0.0406], ["As", 0.8758, 0.1227, 0.0431], ["As", 0.6232, 0.8735, 0.0411], ["As", 0.8785, 0.6351, 0.0385], ["Al", 0.9817, 0.2784, 0.0066], ["Ga", 0.2837, 0.9804, 0.0025], ["Al", 0.037, 0.7259, 0.996], ["Ga", 0.2357, 0.5218, 0.0006], ["Al", 0.5374, 0.2273, 0.997], ["Ga", 0.727, 0.0193, 0.0021], ["Al", 0.4889, 0.783, 0.9932], ["Ga", 0.7742, 0.4795, 0.0005], ["O", 0.6858, 0.2002, 0.4556], ["O", 0.1866, 0.9761, 0.5325], ["O", 0.8259, 0.7829, 0.8824], ["O", 0.6211, 0.6938, 0.5785], ["O", 0.3433, 0.1668, 0.8937], ["O", 0.2973, 0.4609, 0.9548], ["La", 0.3699, 0.5603, 0.7212], ["La", 0.1151, 0.3586, 0.767], ["O", 0.0552, 0.5275, 0.8058], ["La", 0.982, 0.4232, 0.6724], ["La", 0.9454, 0.8232, 0.6468], ["O", 0.6123, 0.6224, 0.433], ["La", 0.5589, 0.0104, 0.8114], ["O", 0.9622, 0.9676, 0.4697], ["O", 0.2985, 0.532, 0.5603], ["O", 0.1974, 0.7337, 0.4619], ["La", 0.9492, 0.6528, 0.4807], ["O", 0.5794, 0.2221, 0.8172], ["O", 0.9618, 0.6013, 0.6335], ["O", 0.7181, 0.5352, 0.9516], ["La", 0.0568, 0.0707, 0.6992], ["O", 0.4643, 0.8417, 0.838], ["O", 0.1303, 0.621, 0.9809], ["La", 0.2596, 0.8212, 0.6792], ["O", 0.0563, 0.6791, 0.5376], ["O", 0.5727, 0.284, 0.5296], ["N", 0.8817, 0.374, 0.9842], ["O", 0.6274, 0.1208, 0.9783], ["O", 0.5672, 0.0427, 0.884], ["La", 0.6155, 0.6904, 0.5027], ["O", 0.4868, 0.5422, 0.785], ["La", 0.8001, 0.2552, 0.8175], ["O", 0.5546, 0.7212, 0.9521], ["O", 0.409, 0.7031, 0.5044], ["O", 0.2893, 0.6611, 0.8491], ["La", 0.7454, 0.9959, 0.4798], ["La", 0.9149, 0.3656, 0.9196], ["La", 0.6562, 0.3917, 0.6732], ["O", 0.0489, 0.2111, 0.9665], ["O", 0.0087, 0.2148, 0.8074], ["O", 0.112, 0.1871, 0.5728], ["La", 0.1726, 0.4936, 0.8646], ["O", 0.769, 0.0317, 0.8226], ["La", 0.4807, 0.578, 0.6138], ["La", 0.6918, 0.9032, 0.5821], ["O", 0.4404, 0.4512, 0.4567], ["O", 0.7649, 0.4695, 0.8158], ["O", 0.4795, 0.2978, 0.9563], ["La", 0.4417, 0.0636, 0.7157], ["O", 0.8383, 0.2727, 0.6506], ["La", 0.7666, 0.3579, 0.4993], ["N", 0.1367, 0.1207, 0.4375], ["La", 0.3369, 0.8834, 0.4926], ["O", 0.0969, 0.2697, 0.703], ["La", 0.8874, 0.6208, 0.8363], ["La", 0.5546, 0.2394, 0.5954], ["O", 0.2648, 0.7333, 0.7452], ["La", 0.4253, 0.3406, 0.7957], ["La", 0.7773, 0.0261, 0.8922], ["La", 0.5559, 0.2508, 0.8908], ["O", 0.2408, 0.3352, 0.8224], ["O", 0.2685, 0.2979, 0.5059], ["La", 0.3847, 0.9696, 0.9069], ["O", 0.39, 0.8863, 0.9763], ["La", 0.2667, 0.3318, 0.5743], ["N", 0.3426, 0.353, 0.7342], ["La", 0.2837, 0.2923, 0.6714], ["O", 0.9941, 0.0191, 0.8971], ["La", 0.2745, 0.5542, 0.4908], ["La", 0.012, 0.0116, 0.9656], ["La", 0.621, 0.7972, 0.7025], ["La", 0.151, 0.6163, 0.601], ["La", 0.4824, 0.6372, 0.8461], ["O", 0.366, 0.8677, 0.4246], ["N", 0.0357, 0.8127, 0.8127], ["O", 0.9859, 0.7979, 0.9543], ["N", 0.995, 0.0293, 0.6347], ["La", 0.2037, 0.03, 0.6024], ["O", 0.8075, 0.4392, 0.717], ["O", 0.615, 0.9689, 0.7422], ["O", 0.775, 0.7852, 0.461], ["O", 0.3701, 0.0246, 0.7793], ["La", 0.9019, 0.1712, 0.5915], ["O", 0.4901, 0.4682, 0.8855], ["La", 0.0529, 0.8286, 0.8815], ["O", 0.2221, 0.0372, 0.9556], ["O", 0.0593, 0.8461, 0.7061], ["La", 0.2522, 0.2582, 0.9484], ["O", 0.8767, 0.0488, 0.7288], ["O", 0.1094, 0.5169, 0.7202], ["O", 0.8376, 0.0055, 0.5418], ["O", 0.1166, 0.3131, 0.8968], ["O", 0.6157, 0.8918, 0.5184], ["O", 0.6963, 0.0982, 0.6079], ["O", 0.2227, 0.9458, 0.8651], ["O", 0.8089, 0.7197, 0.7653], ["La", 0.1424, 0.1545, 0.8554], ["La", 0.0044, 0.8805, 0.5393], ["La", 0.7461, 0.0881, 0.6772], ["O", 0.9872, 0.5503, 0.888], ["La", 0.5029, 0.5102, 0.9514], ["N", 0.5688, 0.5817, 0.6953], ["O", 0.6601, 0.4513, 0.6092], ["O", 0.8642, 0.7942, 0.5835], ["O", 0.1521, 0.4078, 0.6283], ["O", 0.4744, 0.0409, 0.4622], ["La", 0.2757, 0.8487, 0.8065], ["La", 0.8033, 0.5901, 0.5829], ["La", 0.4614, 0.2474, 0.4766], ["O", 0.8652, 0.3611, 0.4341], ["O", 0.7405, 0.8803, 0.6577], ["O", 0.06, 0.499, 0.4584], ["O", 0.2595, 0.0611, 0.6763], ["O", 0.367, 0.1596, 0.5965], ["N", 0.7741, 0.2373, 0.8837], ["N", 0.7933, 0.5616, 0.5153], ["La", 0.0581, 0.6832, 0.7528], ["O", 0.1491, 0.8203, 0.6171], ["O", 0.4259, 0.3849, 0.6282], ["La", 0.697, 0.5496, 0.7577], ["O", 0.7994, 0.9515, 0.959], ["La", 0.7764, 0.736, 0.9448], ["La", 0.0946, 0.1795, 0.5027], ["La", 0.8721, 0.9194, 0.7796], ["O", 0.5691, 0.1961, 0.6813], ["O", 0.9134, 0.2633, 0.5275], ["O", 0.3141, 0.6412, 0.6525], ["O", 0.4539, 0.8831, 0.6831]]}, "definitions": "The barrier for holes is the channel's valence edge less the insulator's, and that for electrons is the insulator's conduction edge less the channel's. By our own rule, the glass's valence edge passes over one filled level for every 20 anions, which in oxides usually puts it 0.2 to 0.7 eV under the highest, and with nitrogen can put it further. Its conduction edge passes over up to as many empty levels that are spread over fewer than ten atoms.", "run_times": ["r²SCAN and HSE06 on the channel's crystal in our DFT code (8 atoms): 41 s on 16 vCPUs (AMD EPYC).", "melt, quench and vibrations of the glass with PET-MAD, 6 runs (90 atoms): 1,530 to 3,086 s each on 4 vCPUs (AMD EPYC).", "r²SCAN relaxation of the glass in our DFT code, 6 runs (90 atoms): 169 to 448 s each on 16 vCPUs (AMD EPYC, Intel Xeon).", "levels of the glass in our DFT code, once with HSE06 and twice with dielectric-dependent PBE0, 6 runs (90 atoms): 265 to 980 s each on 16 vCPUs (AMD EPYC, Intel Xeon).", "melt and quench of the insulator on the channel with PET-MAD, 10 runs (216 atoms): 424 to 1,223 s each on 16 vCPUs (AMD EPYC, Intel Xeon).", "r²SCAN relaxation of the stack in our DFT code, 10 runs (216 atoms): 259 to 570 s each on 16 vCPUs (AMD EPYC, Intel Xeon)."]}